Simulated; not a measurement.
{"formula": "Ca2Pt2O7", "space_group": "Fd-3m", "property": "Bader charges", "method": {"name": "r²SCAN, with Bader's analysis of the density", "program": "our DFT code", "known_error": "In our tests on over 100 crystals, our DFT code's and VASP's mean charges of an element differed by 0.01 e in the median, and by about 0.3 e at most, in perchlorates, where our DFT code's match a calculation with all the electrons."}, "notes": ["Sites are numbered by element in the order of the structure's list, and are given only where an element's atoms differ by 0.05 e or more.", "A Bader charge is not an oxidation state: in a salt it's usually smaller, and in an alloy it also counts how the atoms share the space.", "Our own script averages the atoms' charges, and gives any maximum of the density on a bond between two like atoms of a non-metal or metalloid to those atoms.", "Electrons between the atoms, as in an electride, count as an atom's unless the density has a maximum there.", "The values leave out spin–orbit coupling.", "The remaining notes are on the crystal's structure and ground state.", "Without a U, r²SCAN can turn an insulating oxide or halide with moments into a metal.", "The magnetic orders were compared without spin–orbit coupling, which is strong on Pt, and can change which is lowest.", "r²SCAN can give a metal moments that are too large, or that the real one lacks, and can choose the wrong order."], "caution": "The crystal's structure or ground state is in some doubt; see the notes after the results.", "structure": {"origin_choice": 2, "cell": {"a": 10.218}, "sites": [["Ca", "16c", 0, 0, 0], ["Pt", "16d", 0.5, 0.5, 0.5], ["O", "8a", 0.125, 0.125, 0.125], ["O", "48f", 0.4213, 0.125, 0.125]], "relaxed_in": "r²SCAN", "starting_structure": "a calculated one from the Alexandria database"}, "values": {"mean_charges_e": {"Ca": 1.6, "Pt": 1.84, "O": -0.98}, "charges_of_unlike_sites_e": {"O1": -1.27, "O2": -0.94}, "mean_basin_volumes_Å3": {"Ca": 11.3, "Pt": 12.1, "O": 12.4}}, "ground_state": {"method": "r²SCAN", "program": "our DFT code", "energy_above_hull_meV_per_atom": 39, "magnetic_order": "ferromagnetic"}, "notes_on_the_results": {"notes": ["The remaining notes are on the crystal's structure and ground state.", "The Pt ions lie on a symmetry axis and, by a rough count from the net moment, may have their d level partly filled. Uniform strains that split it led to no clearly lower state, but no run started from a Jahn–Teller distortion that alternates from ion to ion. So r²SCAN could have missed a gap that needs such a distortion, or an order of the orbitals or charges."]}, "run_times": {"this_property": ["Our DFT code, r²SCAN single point with Bader charges (22 atoms, 432 k-points, spin-polarised): 24 s on 16 vCPUs (AMD EPYC)."]}}